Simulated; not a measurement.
{"formula": "Sr2CrSbO6", "space_group": "C2/m", "property": "phonon spectrum", "method": {"name": "harmonic phonons by finite displacements in r²SCAN+U", "program": "Our DFT code for the forces and phonopy 4.13 for the interpolation, with our own scripts for the force constants and sums", "known_error": "In our tests of r²SCAN, 11 of 136 crystals with a measured structure had an imaginary mode, and in 7 crystals whose lowest mode was at 20i to 73i cm⁻¹, VASP's lay within 9 cm⁻¹ of it."}, "notes": ["The force constants are from frozen waves at 8 distinct wavevectors, on a superlattice that is at least 11 Å across.", "Its magnetic state has less symmetry than its space group, as has any distortion that comes with it, which can split modes, and where it makes two kinds of one named point, the softer is listed.", "The LO–TO splitting is from Born charges and ε∞ found by perturbation theory in our DFT code with PBEsol+U, on the crystal as relaxed in PBEsol+U, with a U of 2.8 eV on Cr, so the longitudinal modes and the highest frequency are less sure than the rest.", "The zone's boundary is listed only where a wave doubles the cell.", "The dispersion's lines are in the reciprocal axes of the conventional cell, and run from Γ up to the wave that doubles the primitive cell. A point with * is interpolated, which is least sure for the lowest branches, and can make a real mode imaginary. At ζ = 0 the longitudinal modes have their shift for that direction. The moments make some equivalent directions unlike. Each line is only one of those, and its indices don't say which.", "A negative frequency is an imaginary one.", "Wavevectors q are in the reciprocal axes of the conventional cell.", "The values leave out spin–orbit coupling.", "The remaining notes are on the crystal's structure and ground state.", "In our tests on oxides, the gap in r²SCAN with a U missed measured ones by 0.5 eV on average, and was about as often too wide as too narrow.", "r²SCAN+U can choose the wrong magnetic order, or give one to a crystal that really has none."], "caution": "Some of these results are doubtful; see the notes after them.", "structure": {"cell": {"a": 9.649, "b": 5.564, "c": 5.608, "beta": 125.55}, "sites": [["Sr", "4i", 0.2503, 0, 0.7477], ["Cr", "2a", 0, 0, 0], ["Sb", "2d", 0, 0.5, 0.5], ["O", "4i", 0.2514, 0, 0.1993], ["O", "8j", 0.0275, 0.251, 0.2793]], "relaxed_in": "r²SCAN+U (U = 1 eV on Cr)", "starting_structure": "a calculated one from the Materials Project"}, "values": {"has_imaginary_modes": true, "most_imaginary_frequency_cm-1": -20, "most_imaginary_at": "q = (1, 0, 0)", "highest_frequency_cm-1": 796, "optical_frequencies_at_gamma_cm-1": [60, 70, 143, 145, 147, 149, 155, 173, 190, 248, 272, 296, 297, 303, 325, 352, 358, 365, 388, 396, 418, 588, 591, 632, 641, 648, 794], "frequencies_at_zone_boundary_cm-1": {"q = (1, 0, 0)": [-20, 97, 114, 127, 131, 147, 159, 168, 169, 199, 238, 244, 257, 294, 296, 296, 306, 312, 312, 351, 389, 418, 435, 471, 591, 627, 630, 641, 739, 777], "q = (0, 0, 1/2)": [85, 96, 103, 123, 126, 130, 163, 173, 191, 194, 212, 221, 223, 285, 290, 311, 326, 334, 342, 351, 361, 368, 450, 459, 559, 569, 648, 654, 780, 791], "q = (1, 0, 1/2)": [87, 96, 111, 115, 123, 133, 159, 166, 195, 197, 203, 224, 225, 289, 294, 313, 320, 332, 335, 354, 357, 378, 454, 456, 563, 566, 645, 654, 779, 792], "q = (1/2, 1/2, 0)": [91, 100, 110, 122, 128, 138, 173, 174, 191, 200, 216, 236, 256, 279, 288, 295, 310, 317, 347, 365, 374, 393, 430, 435, 565, 569, 651, 655, 778, 789], "q = (1/2, 1/2, 1/2)": [93, 106, 112, 114, 118, 127, 162, 164, 194, 199, 249, 256, 267, 271, 273, 284, 313, 320, 331, 338, 391, 399, 441, 471, 593, 628, 635, 638, 743, 774]}, "dispersion_cm-1": {"(ζ, 0, 0)": {"ζ = 0": [0, 0, 0, 60, 70, 143, 145, 147, 149, 173, 178, 190, 247, 272, 296, 297, 325, 349, 352, 364, 388, 396, 418, 424, 588, 591, 632, 648, 751, 794], "ζ = 1/2*": [-8, 86, 112, 123, 127, 128, 151, 154, 159, 170, 191, 242, 253, 290, 293, 300, 302, 333, 338, 349, 393, 416, 422, 445, 588, 597, 628, 642, 754, 792], "ζ = 1": [-20, 97, 114, 127, 131, 147, 159, 168, 169, 199, 238, 244, 257, 294, 296, 296, 306, 312, 312, 351, 389, 418, 435, 471, 591, 627, 630, 641, 739, 777]}, "(0, ζ, 0)": {"ζ = 0": [0, 0, 0, 60, 70, 143, 145, 149, 155, 173, 176, 190, 248, 272, 296, 303, 325, 352, 358, 365, 388, 396, 405, 418, 588, 591, 641, 648, 752, 794], "ζ = 1/2*": [85, 96, 114, 131, 133, 147, 154, 170, 187, 187, 202, 236, 272, 275, 289, 297, 316, 316, 322, 369, 373, 395, 434, 439, 569, 597, 631, 661, 770, 785], "ζ = 1": [-20, 97, 114, 127, 131, 147, 159, 168, 169, 199, 238, 244, 257, 294, 296, 296, 306, 312, 312, 351, 389, 418, 435, 471, 591, 627, 630, 641, 739, 777]}, "(0, 0, ζ)": {"ζ = 0": [0, 0, 0, 60, 70, 143, 145, 147, 149, 159, 186, 190, 247, 272, 297, 298, 314, 351, 352, 362, 388, 396, 418, 440, 588, 591, 632, 644, 756, 794], "ζ = 1/4*": [58, 66, 111, 113, 128, 132, 140, 142, 160, 164, 174, 220, 239, 284, 306, 308, 321, 332, 336, 346, 383, 392, 433, 451, 571, 580, 642, 649, 765, 796], "ζ = 1/2": [85, 96, 103, 123, 126, 130, 163, 173, 191, 194, 212, 221, 223, 285, 290, 311, 326, 334, 342, 351, 361, 368, 450, 459, 559, 569, 648, 654, 780, 791]}}, "density_of_states": {"bin_width_cm-1": 40, "percent_of_modes": [0, 2, 10, 11, 11, 6, 6, 11, 10, 6, 3, 5, 0, 0, 5, 4, 4, 0, 1, 6], "percent_imaginary": "<0.1"}, "mean_frequency_cm-1": null, "zero_point_energy_meV_per_atom": null, "vibrational_entropy_J_per_K_mol_atoms": null, "isochoric_heat_capacity_J_per_K_mol_atoms": null}, "ground_state": {"method": "r²SCAN+U", "program": "our DFT code", "energy_above_hull_meV_per_atom": 0, "magnetic_order": "antiferromagnetic"}, "notes_on_the_results": {"notes": ["There are imaginary modes at 1 of the 8 wavevectors that were calculated. The lowest calculated mode is 20i cm⁻¹ at the zone-boundary point q = (1, 0, 0). It has 62% of its kinetic energy on O and 38% on Sr. O moves furthest. So the crystal would probably distort at 0 K, unless zero-point motion prevents it. Heat can make such a structure stable, which harmonic phonons can't show.", "The optical frequencies at Γ are without the shift of the longitudinal modes, which takes none above the highest.", "The sums over the modes don't count as values, since they need every mode to be real. With every imaginary mode taken as a real one of the same size, the sums over the zone give a mean frequency of 331 cm⁻¹, a zero-point energy of 61.5 meV per atom, and at 298 K an entropy of 21.1 and a heat capacity of 19.7 J/(K·mol of atoms). The lowest gap in the spectrum runs from 472 to 559 cm⁻¹.", "The forces are those of its calculated antiferromagnetic order at 0 K."]}, "run_times": {"this_property": ["Our DFT code, r²SCAN+U single point, 151 runs (spin-polarised): from 17 s (20 atoms, 108 k-points) to 2.0 min (40 atoms, 54 k-points) on 16 vCPUs (AMD EPYC), summing to 1.7 h.", "Our DFT code, PBEsol+U single point (20 atoms, 36 k-points, spin-polarised): 16 s on 4 vCPUs (AMD EPYC).", "Our DFT code, PBEsol+U single point (20 atoms, 150 k-points, spin-polarised): 13 s on 16 vCPUs (AMD EPYC).", "Our DFT code, PBEsol+U relaxation (20 atoms, 36 k-points, spin-polarised, 6 steps): 11 s on 16 vCPUs (AMD EPYC).", "Our DFT code, PBEsol+U single point with band energies, 2 runs (20 atoms, 150 k-points, spin-polarised): 18 s (bands at 29 k-points) and 30 s (bands at 143 k-points) on 16 vCPUs (AMD EPYC).", "Our DFT code, PBEsol+U DFPT permittivity and Born charges with their ground state (20 atoms, 64 k-points, 64-point k-mesh for the field's response in a reduced basis, spin-polarised): 4.0 min on 16 vCPUs (AMD EPYC).", "phonopy, phonon spectrum and thermal properties from given force constants (10 atoms): 5 s on 4 vCPUs (AMD EPYC).", "phonopy, phonon density of states from given force constants (10 atoms): 3 s on 4 vCPUs (AMD EPYC).", "phonopy, phonon dispersion from given force constants (10 atoms): 1 s on 4 vCPUs (AMD EPYC).", "Together these used 29 vCPU-hours."]}}